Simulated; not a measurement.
{"formula": "Ba4Pt2Zn", "space_group": "Cm", "property": "Bader charges", "method": {"name": "r²SCAN, with Bader's analysis of the density", "program": "our DFT code", "known_error": "In our tests on over 100 crystals, our DFT code's and VASP's mean charges of an element differed by 0.01 e in the median, and by about 0.3 e at most, in perchlorates, where our DFT code's match a calculation with all the electrons."}, "notes": ["Sites are numbered by element in the order of the structure's list, and are given only where an element's atoms differ by 0.05 e or more.", "A Bader charge is not an oxidation state: in a salt it's usually smaller, and in an alloy it also counts how the atoms share the space.", "Our own script averages the atoms' charges, and gives any maximum of the density on a bond between two like atoms of a non-metal or metalloid to those atoms.", "Electrons between the atoms, as in an electride, count as an atom's unless the density has a maximum there.", "The values leave out spin–orbit coupling."], "structure": {"cell": {"a": 12.873, "b": 9.727, "c": 8.661, "beta": 108.77}, "sites": [["Ba", "2a", 0, 0, 0], ["Ba", "2a", 0.0033, 0, 0.5072], ["Ba", "2a", 0.4724, 0, 0.9787], ["Ba", "2a", 0.4854, 0, 0.5135], ["Ba", "4b", 0.2147, 0.2337, 0.8578], ["Ba", "4b", 0.2373, 0.237, 0.3698], ["Pt", "2a", 0.2691, 0, 0.1363], ["Pt", "2a", 0.2684, 0, 0.6335], ["Pt", "4b", 0.426, 0.2746, 0.7148], ["Zn", "2a", 0.7748, 0, 0.1352], ["Zn", "2a", 0.8007, 0, 0.658]], "relaxed_in": "r²SCAN", "starting_structure": "a calculated one from the Alexandria database"}, "values": {"mean_charges_e": {"Ba": 1.05, "Pt": -1.64, "Zn": -0.94}, "charges_of_unlike_sites_e": {"Ba1": 1.04, "Ba2": 0.97, "Ba3": 1.1, "Ba4": 1.04, "Ba5": 1.12, "Ba6": 1.01, "Pt1": -1.78, "Pt2": -1.5, "Pt3": -1.64, "Zn1": -1.36, "Zn2": -0.51}, "mean_basin_volumes_Å3": {"Ba": 34.7, "Pt": 38.9, "Zn": 40.2}}, "ground_state": {"method": "r²SCAN", "program": "our DFT code", "energy_above_hull_meV_per_atom": 80, "magnetic_order": "none"}, "run_times": {"this_property": ["Our DFT code, r²SCAN single point with Bader charges (14 atoms, 180 k-points): 29 s on 16 vCPUs (AMD EPYC)."]}}